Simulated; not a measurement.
{"formula": "Zn(O2)F2", "space_group": "P2/c", "property": "effective masses", "method": {"name": "r²SCAN+rVV10 without spin–orbit coupling or phonons, as the bare bands' conductivity masses, averaged over each edge's carriers at 300 K", "program": "The DFT code and BoltzTraP2 26.3.1"}, "notes": ["The layers lie in the bc plane.", "A carrier's mass is the harmonic mean over directions.", "The distance to the next band is the least at one k-point, among the states within 0.1 eV of the edge.", "The moments are held in their order, which a real crystal may have lost at 300 K. Another order, even of nearly the same energy, can halve or double a heavy mass.", "Values are capped at 50 mₑ. A heavier mass is only rough, and the interpolation's noise can make it far too light.", "The remaining notes are on the crystal's structure and ground state.", "A non-collinear magnetic order, of which none was calculated, may be lower.", "Where the moments lie on non-metals, the gap in r²SCAN+rVV10 can be far narrower than a hybrid functional's.", "r²SCAN+rVV10 can choose the wrong magnetic order, or give one to a crystal that really has none."], "caution": "Some of these results are doubtful; see the notes after them.", "values": {"electron_mass_mₑ": 13, "electron_masses_by_direction_mₑ": {"along c": 6.8, "along b": 12, "along a": "over 50"}, "electron_mass_within_layers_mₑ": 8.8, "electron_density_of_states_mass_mₑ": 16, "effective_density_of_conduction_states_at_300_K_per_cm3": 1.7e+21, "distance_to_the_next_conduction_band_of_its_spin_eV": 0.0, "hole_mass_mₑ": 35, "hole_masses_by_direction_mₑ": {"along c": 12, "along b": "over 50", "along a": "over 50"}, "hole_mass_within_layers_mₑ": 24, "hole_density_of_states_mass_mₑ": 29, "effective_density_of_valence_states_at_300_K_per_cm3": 3.8e+21, "distance_to_the_next_valence_band_of_its_spin_eV": 0.0}, "structure": {"cell": {"a": 8.045, "b": 3.092, "c": 5.378, "beta": 90.67}, "sites": [["Zn", "2e", 0, 0.2492, 0.25], ["O", "4g", 0.425, 0.1895, 0.248], ["F", "4g", 0.121, 0.2509, 0.9189]], "relaxed_in": "r²SCAN+rVV10", "starting_structure": "a calculated one from the Alexandria database"}, "ground_state": {"method": "r²SCAN+rVV10", "program": "dft", "energy_above_hull_meV_per_atom": 60, "magnetic_order": "antiferromagnetic"}, "notes_on_the_results": {"notes": ["Electrons: 6.82 mₑ along c, 12.3 along b and 780 along a, with a harmonic mean of 13.1. Within the layers the mass runs from 6.82 mₑ along c to 12.3 along b, with a harmonic mean of 8.77. Their density-of-states mass, with all bands and valleys, is 16.4 mₑ. At the edge's own wavevector, the next band of its spin lies 0.09 eV higher. Among the states within 0.1 eV of the edge, that vertical distance falls to zero.", "Holes: 12.4 mₑ along c, 260 along b and 850 along a, with a harmonic mean of 35.0. Within the layers the mass runs from 12.4 mₑ along c to 260 along b, with a harmonic mean of 23.7, or 19.9 with the heavier counted as 50. Their density-of-states mass, with all bands and valleys, is 28.5 mₑ. At the edge's own wavevector, the next band of its spin lies 0.10 eV lower. Among the states within 0.1 eV of the edge, that vertical distance falls to zero.", "The magnetic cell is twice as large as the crystal's primitive cell. That folds the bands, so the next band can be the same one, brought from another wavevector.", "A check of the slopes at some points suggests that the interpolation makes the holes about 9% too heavy.", "The remaining notes are on the crystal's structure and ground state.", "The crystal's relaxation began in space group P-3m1 with 5 atoms in the primitive cell, and didn't keep that symmetry."], "on_the_method": {"known_error": "We have no test on magnets or on bands as narrow as its electrons' and holes', whose masses depend strongly on the functional, and whose real carriers often hop as small polarons."}}, "run_times": {"this_property": ["r²SCAN+rVV10 single point with band energies, 6 runs (20 atoms, 144 k-points, spin-polarised): from 15 s (bands at 2 k-points) to 60 s (bands at 320 k-points) on 16 vCPUs (AMD EPYC), summing to 3.7 min.", "BoltzTraP2, band interpolation and Boltzmann transport (20 atoms, 16 bands, 334 irreducible k-points): 10 s on 4 vCPUs (AMD EPYC).", "Together these used 60 vCPU-minutes."]}}